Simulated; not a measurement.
{"material": "amorphous Al₅₈B₂₈P₁₄ oxide", "family": "silicate glasses and oxynitrides", "design": {"base": "Al", "second": "P", "second_percent": 14, "third": "B", "third_percent": 28, "fourth": null, "fourth_percent": 0, "nitrogen": 0}, "nominal_atomic_percent": {"Al": 21.97, "B": 10.61, "O": 62.12, "P": 5.3}, "method": "One cell of this glass, which learned potentials quenched from the melt and DFT then relaxed. One cell's values scatter about the glass's. Springs kept the hot anions from pairing. So fast a quench leaves more disorder than a real glass has, and the composition may really crystallise or unmix. VASP then calculated the cells in r²SCAN+rVV10 at one k-point, without spin. A cell counts as relaxed if no force is over 0.15 eV/Å. A learned potential proposes how the ions follow a strain or a field, and directions in which it slides are pinned. That can leave one cell's modulus a fifth too high. The moduli are Voigt's averages, an upper bound. Neighbours are counted within 1.32 times the cation's usual distance to its three nearest anions, and their means are over the cations. The mean bond length averages each kind of bond's median. The formation energy is from the elements' crystals and molecules, whose runs had their own cutoff and k-meshes, with no correction. The electrons' responses are plain r²SCAN's. The spectrum is of independent electrons on a finer mesh, with the empty bands raised by HSE06's shift. Tauc's line is fitted where α is 30,000 to 200,000 per cm, and no gap is given where it ends well below the cells' lowest transitions. The index is at 633 nm, from ε∞ in a finite field, with that spectrum's dispersion.", "check_against_measurements": {"summary": "Against measurements on dense films and bulk glasses of oxides and oxynitrides, this method's mean error, and its root-mean-square error in a change, were: density 1% low and 5% (45 cases); Young's modulus 18% low and 21% (29 cases); index 1% high and 3% (34 cases); dielectric constant κ 3% low and 37% (76 cases); Tauc gap 13% low and 23% (31 cases, and 1 with no value). Over amorphous materials of all sorts, they were 1% high and 2% for 50 bond lengths, and 1% high and 13% for 53 coordination numbers. No formation energy or thermal conductivity was compared.", "properties": {"density": {"bar": "met", "least_change_taken_as_resolved": "12%"}, "Young's modulus": {"bar": "missed, with an error in a change of 21% (23% among films), against a bar of 11% and 64% for predicting no change", "least_change_taken_as_resolved": "26%"}, "refractive index": {"bar": "missed, with an error in a change of 4.1% among films, against a bar of 3.5% and 19% for predicting no change", "least_change_taken_as_resolved": "7%"}, "dielectric constant κ": {"bar": "missed, with an error in a change of 37% (45% among films), against a bar of 15% and 90% for predicting no change", "least_change_taken_as_resolved": "45%"}, "Tauc gap": {"bar": "missed, with an error in a change of 23%, against a bar of 9% and 39% for predicting no change", "least_change_taken_as_resolved": "26%"}, "mean bond length": {"bar": "missed, with an error in a change of 2.7% among films, against a bar of 2% and 22% for predicting no change", "least_change_taken_as_resolved": "4%"}, "mean coordination number": {"bar": "missed, with an error in a change of 13% (15% among films), against a bar of 10% and 69% for predicting no change", "least_change_taken_as_resolved": "17%"}}}, "atoms_in_the_cell": {"Al": 22, "B": 11, "O": 62, "P": 5}, "density_g_per_cm3": 2.298, "youngs_modulus_gpa": 66.477, "mean_coordination": 3.947, "mean_bond_length_angstrom": 1.666, "formation_energy_ev_per_atom": -2.873, "static_dielectric_constant": 4.905, "refractive_index": 1.502, "tauc_gap_ev": 6.425, "bulk_modulus_gpa": 45.687, "shear_modulus_gpa": 26.432, "electronic_dielectric_constant": 2.23, "hse06_gap_between_levels_at_gamma_ev": 6.2, "failures": [], "structure_from_the_learned_potential": {"cubic_cell_side_angstrom": 11.011, "positions_angstrom": {"Al": [[4.027, 9.894, 7.051], [10.082, 5.441, 9.67], [1.945, 4.233, 0.128], [8.896, 9.256, 2.144], [7.887, 7.403, 4.714], [9.155, 5.98, 7.216], [1.212, 3.367, 8.738], [0.663, 9.406, 3.272], [9.865, 9.365, 8.279], [2.292, 3.232, 2.655], [2.176, 1.371, 0.122], [0.908, 9.728, 6.305], [2.924, 8.062, 4.834], [7.076, 4.51, 3.834], [2.206, 1.505, 5.892], [10.3, 0.9, 7.343], [6.899, 5.414, 9.328], [1.183, 6.759, 7.569], [9.114, 10.023, 5.126], [4.2, 4.898, 2.122], [10.237, 3.527, 1.811], [4.357, 4.976, 4.786]], "B": [[9.717, 5.591, 3.804], [3.419, 10.306, 9.756], [10.954, 0.985, 9.624], [2.518, 4.081, 6.89], [6.4, 4.432, 6.841], [5.02, 7.707, 4.293], [2.031, 0.895, 3.147], [5.089, 0.459, 5.667], [3.857, 6.235, 10.982], [7.016, 0.968, 4.196], [0.768, 6.993, 4.603]], "O": [[10.622, 6.272, 8.139], [7.036, 1.509, 2.88], [8.056, 3.205, 4.614], [1.448, 6.845, 5.773], [3.333, 10.659, 8.456], [9.512, 1.939, 2.217], [9.224, 3.963, 0.351], [2.407, 7.448, 8.573], [6.782, 4.194, 10.624], [10.86, 9.648, 4.856], [8.11, 8.302, 0.916], [8.285, 10.836, 1.567], [2.99, 4.653, 3.507], [6.288, 7.393, 4.161], [2.3, 2.817, 10.057], [10.532, 6.568, 4.342], [9.423, 4.548, 6.201], [0.922, 3.657, 1.536], [9.402, 2.067, 6.399], [8.456, 7.294, 6.352], [4.484, 6.669, 9.76], [4.64, 6.177, 1.057], [5.414, 4.655, 3.333], [8.537, 8.837, 3.885], [7.152, 6.961, 10.116], [1.485, 7.839, 3.728], [2.597, 9.265, 6.082], [4.131, 6.738, 4.916], [5.822, 1.23, 4.799], [10.169, 4.524, 3.196], [0.451, 4.452, 9.978], [4.303, 8.799, 3.985], [0.864, 0.484, 6.528], [4.602, 8.313, 7.802], [8.351, 5.853, 3.921], [7.493, 4.107, 2.066], [6.125, 4.789, 5.555], [5.541, 10.377, 6.298], [9.596, 6.677, 10.816], [7.61, 2.067, 0.597], [2.253, 1.477, 1.931], [5.944, 5.045, 7.934], [8.854, 8.653, 9.491], [1.822, 4.926, 7.726], [10.954, 2.052, 8.68], [3.706, 8.949, 10.084], [1.966, 2.794, 7.084], [8.552, 5.193, 8.728], [1.983, 1.956, 4.117], [3.553, 4.235, 6.111], [0.287, 8.656, 7.55], [0.488, 0.965, 10.815], [1.873, 10.628, 3.424], [2.578, 5.839, 10.919], [10.306, 10.957, 8.975], [3.761, 0.763, 5.941], [9.34, 10.357, 6.859], [3.241, 0.097, 10.796], [3.382, 3.647, 1.243], [7.351, 3.366, 7.012], [10.58, 9.297, 2.016], [8.082, 0.3, 4.611]], "P": [[8.578, 3.276, 6.042], [7.726, 3.675, 0.655], [3.802, 7.838, 8.998], [8.426, 7.655, 10.591], [8.182, 1.281, 1.872]]}}, "structure_relaxed_by_dft": {"cubic_cell_side_angstrom": 11.035, "positions_angstrom": {"Al": [[4.009, 9.904, 7.045], [10.1, 5.446, 9.692], [1.938, 4.26, 0.125], [8.909, 9.266, 2.142], [7.895, 7.423, 4.735], [9.168, 5.995, 7.242], [1.212, 3.381, 8.752], [0.659, 9.406, 3.272], [9.891, 9.381, 8.293], [2.3, 3.238, 2.655], [2.254, 1.403, 0.103], [0.903, 9.751, 6.316], [2.904, 8.034, 4.864], [7.092, 4.507, 3.847], [2.195, 1.515, 5.889], [10.326, 0.9, 7.352], [6.917, 5.418, 9.359], [1.17, 6.791, 7.588], [9.146, 10.039, 5.13], [4.209, 4.913, 2.14], [10.267, 3.545, 1.825], [4.376, 4.976, 4.81]], "B": [[9.718, 5.595, 3.829], [3.445, 10.368, 9.747], [11.031, 0.961, 9.63], [2.52, 4.098, 6.906], [6.404, 4.429, 6.868], [5.015, 7.734, 4.317], [2.028, 0.893, 3.125], [5.082, 0.461, 5.657], [3.842, 6.27, 11.026], [7.05, 0.97, 4.219], [0.748, 6.999, 4.624]], "O": [[10.641, 6.275, 8.158], [7.086, 1.51, 2.899], [8.068, 3.204, 4.641], [1.446, 6.856, 5.793], [3.309, 10.685, 8.438], [9.547, 1.954, 2.219], [9.247, 3.978, 0.371], [2.409, 7.455, 8.586], [6.816, 4.205, 10.663], [10.89, 9.653, 4.863], [8.137, 8.33, 0.894], [8.34, 10.868, 1.582], [3.007, 4.636, 3.526], [6.292, 7.447, 4.214], [2.317, 2.852, 10.067], [10.54, 6.563, 4.376], [9.419, 4.559, 6.228], [0.926, 3.677, 1.54], [9.419, 2.079, 6.434], [8.469, 7.306, 6.373], [4.477, 6.727, 9.804], [4.62, 6.212, 1.085], [5.432, 4.682, 3.343], [8.562, 8.848, 3.895], [7.176, 6.974, 10.128], [1.468, 7.845, 3.747], [2.586, 9.276, 6.085], [4.129, 6.734, 4.934], [5.844, 1.233, 4.809], [10.175, 4.531, 3.212], [0.443, 4.455, 9.999], [4.262, 8.803, 4.003], [0.858, 0.486, 6.516], [4.595, 8.342, 7.829], [8.348, 5.863, 3.948], [7.505, 4.107, 2.081], [6.135, 4.783, 5.575], [5.517, 10.386, 6.285], [9.608, 6.68, 10.836], [7.645, 2.075, 0.616], [2.285, 1.493, 1.918], [5.959, 5.046, 7.967], [8.889, 8.649, 9.498], [1.812, 4.941, 7.742], [11.008, 2.042, 8.692], [3.671, 8.996, 10.088], [1.957, 2.806, 7.083], [8.571, 5.202, 8.754], [1.971, 1.954, 4.109], [3.569, 4.245, 6.14], [0.291, 8.663, 7.556], [0.589, 0.922, 10.801], [1.848, 10.651, 3.387], [2.562, 5.868, 10.944], [10.36, 10.966, 8.983], [3.751, 0.78, 5.923], [9.38, 10.372, 6.865], [3.373, 0.177, 10.773], [3.383, 3.679, 1.239], [7.366, 3.364, 7.036], [10.596, 9.279, 2.021], [8.115, 0.297, 4.64]], "P": [[8.589, 3.278, 6.069], [7.752, 3.684, 0.674], [3.789, 7.871, 9.021], [8.449, 7.668, 10.604], [8.22, 1.283, 1.885]]}}, "run_times": ["melt and quench on the learned potential PET-MAD-S 1.6 (with VASP's single points, to correct its pressure), 6 runs (100 to 101 atoms): 2,399 to 7,312 s each on 4 vCPUs (AMD EPYC, Intel Xeon).", "r²SCAN+rVV10 relaxation in VASP, 6 runs (100 to 101 atoms): 185 to 355 s each on 16 vCPUs (AMD EPYC, Intel Xeon).", "r²SCAN response to a field in VASP, 4 runs (100 to 101 atoms): 563 to 1,206 s each on 16 vCPUs (AMD EPYC, Intel Xeon).", "r²SCAN response to a field in VASP (again, by damped steps, as the Born charges had missed their sum rule) (100 atoms): 1,402 s on 16 vCPUs (Intel Xeon).", "r²SCAN+rVV10 force constants in VASP, 4 runs (100 to 101 atoms): 423 to 551 s each on 16 vCPUs (AMD EPYC, Intel Xeon).", "r²SCAN+rVV10 elastic constants in VASP, 5 runs (100 to 101 atoms): 649 to 1,069 s each on 16 vCPUs (AMD EPYC, Intel Xeon).", "HSE06 levels in VASP, 4 runs (100 to 101 atoms): 126 to 149 s each on 16 vCPUs (AMD EPYC).", "r²SCAN optical spectrum in VASP, 4 runs (100 to 101 atoms): 289 to 556 s each on 16 vCPUs (AMD EPYC, Intel Xeon).", "r²SCAN+rVV10 elastic constants in VASP, with no result: 541 s on 16 vCPUs (Intel Xeon)."]}